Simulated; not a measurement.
{"formula": "CaTiTeO6", "space_group": "P-31c", "property": "orbital make-up of the electronic states", "method": {"name": "r²SCAN, with Löwdin's projections of the states", "program": "our DFT code", "known_error": "In our tests on 61 crystals, our DFT code and VASP agreed within 0.05 eV on a centre and 1 point on a share nine times in ten, but another choice of orbitals often changes a share by 10 to 60% of itself, and typically moves a centre by 0.1 eV, or by 0.3 for an early metal's d and 0.7 for a metal's p."}, "notes": ["Our DFT code projects the states on free atoms' orbitals, made orthogonal by Löwdin's method, and our own script averages over energy, so counts and shares are approximate.", "A shell's centre is the mean energy of the middle 80% of its filled states, over all its element's atoms, and its marks are the means around their 10% and 90% points. Its count includes its share of the bonds, so a formally empty shell has one too.", "What a shell has below the lowest energy that is counted, as in the 2s bands of N, O and F, is left out, so its count can be short.", "Energies are from the valence-band top, and states are counted down to −12 eV, or −17 for Te 5s. A shell may have gaps between its marks, so its centre is a mean and needn't be a level. Weight in a distant band can pull a mark far out, and the centre too.", "The shares of the highest filled and the lowest empty state are means over any states that are degenerate with them. Those within 0.3 eV can differ, since a flatter band nearby can outweigh that state.", "The rest of the states lies in shells that aren't named, such as most elements' outer s, or in no orbital, as between the atoms. Most metals' empty p shells aren't projected on, so their neighbours' counts and shares take in part of that weight.", "The empty d shell of Ca is projected on for the shares, and not for the counts.", "The d shell of Ca is wide enough to take in part of the neighbours' states, so its weight in the filled states can be too high.", "These states are calculated without spin–orbit coupling, which would split Te 5p.", "The remaining notes are on the crystal's structure and ground state.", "In a wide-gap oxide of Ti, V, Nb, Ta, Mo or W, the gap in r²SCAN is typically 0 to 15% below the measured edge of absorption, by our tests."], "values": {"filled_shells": {"Ti 3d": {"electrons_per_atom": 1.9, "centre_eV": -2.65, "lower_mark_eV": -4.9, "upper_mark_eV": -0.9}, "Te 5s": {"electrons_per_atom": 0.7, "centre_eV": -8.59, "lower_mark_eV": -8.8, "upper_mark_eV": -8.0}, "Te 5p": {"electrons_per_atom": 1.2, "centre_eV": -4.84, "lower_mark_eV": -5.1, "upper_mark_eV": -3.7}, "O 2p": {"electrons_per_atom": 5.0, "centre_eV": -1.89, "lower_mark_eV": -4.7, "upper_mark_eV": -0.3}}, "shares_within_0.3_eV_of_the_valence_band_top_percent": {"O 2p": 96, "Ti 3d": 1, "Ca 3d": 1, "the rest": 1}, "shares_within_0.3_eV_of_the_conduction_band_bottom_percent": {"Ti 3d": 64, "O 2p": 17, "Te 5s": 13, "the rest": 7}, "shares_of_the_highest_filled_state_percent": {"O 2p": 98, "Ti 3d": 1, "the rest": 1}, "shares_of_the_lowest_empty_state_percent": {"Ti 3d": 64, "O 2p": 14, "Te 5s": 14, "the rest": 8}}, "structure": {"cell": {"a": 5.161, "c": 10.01}, "sites": [["Ca", "2b", 0, 0, 0], ["Ti", "2c", "1/3", "2/3", 0.25], ["Te", "2d", "2/3", "1/3", 0.25], ["O", "12i", 0.0062, 0.3759, 0.6434]], "relaxed_in": "r²SCAN", "starting_structure": "a calculated one from the Alexandria database"}, "ground_state": {"method": "r²SCAN", "program": "our DFT code", "energy_above_hull_meV_per_atom": 0, "magnetic_order": "none"}, "run_times": {"this_property": ["Our DFT code, r²SCAN single point with density of states, 2 runs (18 atoms, 108 k-points, 1,014-point k-mesh for the density of states): 15 to 16 s each on 16 vCPUs (AMD EPYC).", "Of these, the runs added for the analysis of the shells (methods run: r²SCAN) used 4.3 vCPU-minutes.", "Of these, the runs added for the analysis of the band edges (methods run: r²SCAN) used 4.0 vCPU-minutes.", "A calculation may also rest on runs that weren't added for it."]}}